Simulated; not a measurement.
{"formula": "InPO4", "space_group": "Cmcm", "property": "shifts of the vibrations at Γ with pressure", "method": {"name": "harmonic modes at Γ, from force constants by perturbation theory in r²SCAN, in cells with 2% less and more volume, with the shape and atoms relaxed", "program": "The DFT code, with our own scripts for the modes and their slopes", "known_error": "In our tests on 14 insulators without moments, half of 62 measured slopes, all under 10 cm⁻¹ per GPa, were met within 0.4, and nine in ten within 1.1."}, "notes": ["A Grüneisen parameter is −d ln ν/d ln V, and a slope is that times the frequency over the bulk modulus, both at zero pressure and 0 K.", "In our tests, two codes' Grüneisen parameters differed by up to 0.15 for lines above 170 cm⁻¹, and mostly by up to 0.4 for those from 90 to 150, and none under 90 was compared. For a line near 90 cm⁻¹ that pressure softens fast, they were −5.9 and −4.4.", "Polar modes are taken at their transverse frequencies.", "The remaining notes are on the crystal's structure and ground state.", "The gap in r²SCAN is typically 20 to 30% too narrow, by our tests."], "values": {"highest_mode_slope_cm-1_per_GPa": 4.8, "highest_mode_gruneisen_parameter": 0.39, "least_gruneisen_parameter_of_modes_from_50_cm-1": -2.1, "modes": [{"frequency_cm-1": 91, "symmetry": "Au", "allowed_in": "neither Raman nor infrared", "gruneisen_parameter": -0.1, "slope_cm-1_per_GPa": -0.1, "kinetic_energy_and_motion": "In 91%"}, {"frequency_cm-1": 116, "symmetry": "B3u", "allowed_in": "infrared", "gruneisen_parameter": -2.1, "slope_cm-1_per_GPa": -2.6, "kinetic_energy_and_motion": "O 82%, In 15%; turns PO₄ groups"}, {"frequency_cm-1": 129, "symmetry": "B1u", "allowed_in": "infrared", "gruneisen_parameter": 0.1, "slope_cm-1_per_GPa": 0.2, "kinetic_energy_and_motion": "In 73%, O 27%"}, {"frequency_cm-1": 165, "symmetry": "B3g", "allowed_in": "Raman", "gruneisen_parameter": 0.8, "slope_cm-1_per_GPa": 1.4, "kinetic_energy_and_motion": "O 70%, P 30%; shifts PO₄ groups"}, {"frequency_cm-1": 175, "symmetry": "B1u", "allowed_in": "infrared", "gruneisen_parameter": 2.15, "slope_cm-1_per_GPa": 4.0, "kinetic_energy_and_motion": "In 51%, O 31%, P 18%"}, {"frequency_cm-1": 192, "symmetry": "B1g", "allowed_in": "Raman", "gruneisen_parameter": 0.25, "slope_cm-1_per_GPa": 0.5, "kinetic_energy_and_motion": "O 100%; turns PO₄ groups"}, {"frequency_cm-1": 218, "symmetry": "Au", "allowed_in": "neither Raman nor infrared", "gruneisen_parameter": 1.17, "slope_cm-1_per_GPa": 2.7, "kinetic_energy_and_motion": "O 92%; turns PO₄ groups"}, {"frequency_cm-1": 228, "symmetry": "B2u", "allowed_in": "infrared", "gruneisen_parameter": 0.93, "slope_cm-1_per_GPa": 2.2, "kinetic_energy_and_motion": "In 89%"}, {"frequency_cm-1": 242, "symmetry": "Ag", "allowed_in": "Raman", "gruneisen_parameter": 0.43, "slope_cm-1_per_GPa": 1.1, "kinetic_energy_and_motion": "O 72%, P 28%; shifts PO₄ groups"}, {"frequency_cm-1": 243, "symmetry": "B3u", "allowed_in": "infrared", "gruneisen_parameter": 1.91, "slope_cm-1_per_GPa": 4.9, "kinetic_energy_and_motion": "O 69%, In 27%"}, {"frequency_cm-1": 246, "symmetry": "B1g", "allowed_in": "Raman", "gruneisen_parameter": 1.68, "slope_cm-1_per_GPa": 4.4, "kinetic_energy_and_motion": "O 71%, P 29%; shifts PO₄ groups"}, {"frequency_cm-1": 300, "symmetry": "B2g", "allowed_in": "Raman", "gruneisen_parameter": 1.68, "slope_cm-1_per_GPa": 5.3, "kinetic_energy_and_motion": "O 100%; turns PO₄ groups"}, {"frequency_cm-1": 300, "symmetry": "B2u", "allowed_in": "infrared", "gruneisen_parameter": 0.03, "slope_cm-1_per_GPa": 0.1, "kinetic_energy_and_motion": "In 49%, O 40%"}, {"frequency_cm-1": 385, "symmetry": "B1u", "allowed_in": "infrared", "gruneisen_parameter": 1.56, "slope_cm-1_per_GPa": 6.3, "kinetic_energy_and_motion": "O 80%, In 19%; turns PO₄ groups"}, {"frequency_cm-1": 400, "symmetry": "B3g", "allowed_in": "Raman", "gruneisen_parameter": 1.25, "slope_cm-1_per_GPa": 5.3, "kinetic_energy_and_motion": "O 87%; turns PO₄ groups"}, {"frequency_cm-1": 426, "symmetry": "Ag", "allowed_in": "Raman", "gruneisen_parameter": 0.08, "slope_cm-1_per_GPa": 0.4, "kinetic_energy_and_motion": "O 99%; bends PO₄ groups"}, {"frequency_cm-1": 464, "symmetry": "B2u", "allowed_in": "infrared", "gruneisen_parameter": 0.51, "slope_cm-1_per_GPa": 2.5, "kinetic_energy_and_motion": "O 92%; bends PO₄ groups"}, {"frequency_cm-1": 466, "symmetry": "B2g", "allowed_in": "Raman", "gruneisen_parameter": 0.94, "slope_cm-1_per_GPa": 4.6, "kinetic_energy_and_motion": "O 100%; bends PO₄ groups"}, {"frequency_cm-1": 477, "symmetry": "Au", "allowed_in": "neither Raman nor infrared", "gruneisen_parameter": 1.34, "slope_cm-1_per_GPa": 6.8, "kinetic_energy_and_motion": "O 99%; bends PO₄ groups"}, {"frequency_cm-1": 527, "symmetry": "B3u", "allowed_in": "infrared", "gruneisen_parameter": 0.37, "slope_cm-1_per_GPa": 2.1, "kinetic_energy_and_motion": "O 60%, P 37%; bends PO₄ groups"}, {"frequency_cm-1": 538, "symmetry": "B1g", "allowed_in": "Raman", "gruneisen_parameter": 0.31, "slope_cm-1_per_GPa": 1.8, "kinetic_energy_and_motion": "O 69%, P 31%; bends PO₄ groups"}, {"frequency_cm-1": 538, "symmetry": "B2u", "allowed_in": "infrared", "gruneisen_parameter": 0.1, "slope_cm-1_per_GPa": 0.6, "kinetic_energy_and_motion": "O 66%, P 33%; bends PO₄ groups"}, {"frequency_cm-1": 541, "symmetry": "Ag", "allowed_in": "Raman", "gruneisen_parameter": 0.12, "slope_cm-1_per_GPa": 0.7, "kinetic_energy_and_motion": "O 71%, P 29%; bends PO₄ groups"}, {"frequency_cm-1": 638, "symmetry": "B1u", "allowed_in": "infrared", "gruneisen_parameter": 0.3, "slope_cm-1_per_GPa": 2.0, "kinetic_energy_and_motion": "O 71%, P 26%; bends PO₄ groups"}, {"frequency_cm-1": 662, "symmetry": "B3g", "allowed_in": "Raman", "gruneisen_parameter": 0.48, "slope_cm-1_per_GPa": 3.4, "kinetic_energy_and_motion": "O 85%, P 15%; bends PO₄ groups"}, {"frequency_cm-1": 898, "symmetry": "B1g", "allowed_in": "Raman", "gruneisen_parameter": 0.65, "slope_cm-1_per_GPa": 6.2, "kinetic_energy_and_motion": "O 60%, P 40%; stretches P–O antisymmetrically"}, {"frequency_cm-1": 914, "symmetry": "B3u", "allowed_in": "infrared", "gruneisen_parameter": 0.63, "slope_cm-1_per_GPa": 6.1, "kinetic_energy_and_motion": "O 58%, P 42%; stretches P–O antisymmetrically"}, {"frequency_cm-1": 940, "symmetry": "B2u", "allowed_in": "infrared", "gruneisen_parameter": 0.57, "slope_cm-1_per_GPa": 5.7, "kinetic_energy_and_motion": "O 84%, P 15%; stretches P–O"}, {"frequency_cm-1": 942, "symmetry": "Ag", "allowed_in": "Raman", "gruneisen_parameter": 0.57, "slope_cm-1_per_GPa": 5.7, "kinetic_energy_and_motion": "O 78%, P 22%; stretches P–O"}, {"frequency_cm-1": 1044, "symmetry": "Ag", "allowed_in": "Raman", "gruneisen_parameter": 0.2, "slope_cm-1_per_GPa": 2.2, "kinetic_energy_and_motion": "O 81%, P 19%; stretches P–O"}, {"frequency_cm-1": 1067, "symmetry": "B2u", "allowed_in": "infrared", "gruneisen_parameter": 0.17, "slope_cm-1_per_GPa": 1.9, "kinetic_energy_and_motion": "O 77%, P 23%; stretches P–O"}, {"frequency_cm-1": 1122, "symmetry": "B1u", "allowed_in": "infrared", "gruneisen_parameter": 0.36, "slope_cm-1_per_GPa": 4.3, "kinetic_energy_and_motion": "O 61%, P 39%; stretches P–O antisymmetrically"}, {"frequency_cm-1": 1167, "symmetry": "B3g", "allowed_in": "Raman", "gruneisen_parameter": 0.39, "slope_cm-1_per_GPa": 4.8, "kinetic_energy_and_motion": "O 58%, P 42%; stretches P–O antisymmetrically"}], "bulk_modulus_GPa": 94, "percent_change_of_axes_for_1_percent_of_volume": {"a": 0.1, "b": 0.53, "c": 0.37}}, "measured": ["Measured: bulk modulus 97 GPa (powder, synchrotron XRD in a diamond anvil cell)."], "structure": {"cell": {"a": 5.334, "b": 8.029, "c": 6.813}, "sites": [["In", "4a", 0, 0, 0], ["P", "4c", 0, 0.3528, 0.25], ["O", "8f", 0, 0.2537, 0.0609], ["O", "8g", 0.239, 0.4666, 0.25]], "relaxed_in": "r²SCAN", "starting_structure": "a measured one from the Crystallography Open Database"}, "ground_state": {"method": "r²SCAN", "program": "dft", "energy_above_hull_meV_per_atom": 0, "magnetic_order": "none"}, "notes_on_the_results": {"notes": ["A separate calculation of its harmonic spectrum, by frozen waves, found no imaginary mode at its own wavevectors."]}, "run_times": {"this_property": ["r²SCAN relaxation in a fixed cell, 6 runs (12 atoms, 288 k-points): from 5 s (1 step) to 13 s (5 steps) on 16 vCPUs (AMD EPYC), summing to 52 s.", "r²SCAN DFPT Γ-point phonons with their ground state, 3 runs (12 atoms, 60 k-points): 14 to 16 s each on 16 vCPUs (AMD EPYC), summing to 44 s.", "Together these used 26 vCPU-minutes."]}}